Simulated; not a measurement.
{"formula": "SrCeO3", "space_group": "Pnma", "property": "lattice thermal conductivity", "of": {"temperature_K": 300}, "method": {"name": "the phonons' Boltzmann equation with three-phonon, four-phonon and isotope scattering, and wave-like tunnelling between branches, on forces from r²SCAN", "program": "The DFT code, phono3py 4.13 and FourPhonon 1.3, with our own scripts for the force constants", "known_error": "In our test of r²SCAN near 300 K on 7 crystals with such strongly damped phonons, it was typically a factor of 1.4 from the measured value, and mostly too low."}, "notes": ["The crystal is taken as perfectly ordered, and any mixing of its elements on one kind of site, as in a solid solution, would usually lower the conductivity, and greatly if their masses differ widely.", "The conductivity is a mean over directions, for the perfect lattice as it is at 0 K, whether or not that survives to this temperature.", "The force constants were fitted to the forces in 70 randomly displaced supercells, with Born charges found by perturbation theory with r²SCAN.", "The strongest bonds set the cubic forces' share, which says little of a loosely held atom.", "The carriers' medians are weighted by the heat that each mode carries, and that of the free path needn't be the product of the other two. These medians follow whichever modes still carry the heat, so more scattering can raise them.", "Branches are counted from the lowest at each wavevector.", "The phonons' mesh has 315 wavevectors, and a listed mode's share of the heat is that of all its equivalent wavevectors together. The modes nearest Γ also stand for the longer waves that the mesh misses, so their shares, and those of the lowest frequencies, depend on the mesh. The four-phonon rates are sampled at random, so the lifetime and share of a mode that is scattered mostly that way can be far off.", "Tunnelling between branches is in the conductivity, and is left out of the shares of the heat and of the medians.", "An element's sites are numbered in the order in which the structure lists them.", "Wavevectors q are in the reciprocal axes of the conventional cell.", "The remaining notes are on the crystal's structure and ground state.", "The gap in r²SCAN is typically 20 to 30% too narrow, by our tests."], "caution": "Some of these results are doubtful; see the notes after them.", "values": {"conductivity_W_per_m_K": 2.3, "conductivity_by_axis_W_per_m_K": {"a": 2.2, "b": 2.4, "c": 2.4}, "isotopically_pure_conductivity_W_per_m_K": 2.3, "conductivity_in_100_nm_grains_W_per_m_K": 1.8, "conductivity_by_axis_within_one_100_nm_grain_W_per_m_K": {"a": 1.7, "b": 1.8, "c": 1.8}, "frequency_below_which_heat_is_carried_in_100_nm_grains_cm-1": {"50%": 57, "90%": 252}, "percent_of_heat_by_the_lowest_three_branches_in_100_nm_grains": 60, "lattice_thermal_diffusivity_mm2_per_s": 1.0, "isochoric_heat_capacity_MJ_per_m3_K": 2.26, "heat_carriers": {"median_free_path_nm": 32, "median_speed_km_per_s": 2.8, "median_lifetime_ps": 7.4, "percent_of_heat_capacity_that_carries_half_the_heat": 0.35}, "frequency_below_which_heat_is_carried_cm-1": {"50%": 47, "90%": 189}, "percent_of_heat_by_frequency_cm-1": {"0 to 50": 53, "50 to 100": 24, "100 to 150": 10, "150 to 200": 4, "200 to 250": 2, "250 to 300": 2, "over 300": 5}, "percent_of_heat_by_branch": {"1": 22, "2": 21, "3": 28, "4": 1, "5": 1, "6": 1, "7 to 60": 26}, "modes_that_carry_the_most_heat": [{"branch": 3, "at": "q = (0, 1/5, 0)", "equivalent_wavevectors": 2, "frequency_cm-1": 44, "speed_km_per_s": 5.4, "lifetime_ps": 24, "percent_of_heat": 6.4}, {"branch": 3, "at": "q = (1/7, 0, 0)", "equivalent_wavevectors": 2, "frequency_cm-1": 46, "speed_km_per_s": 5.8, "lifetime_ps": 17, "percent_of_heat": 5.0}, {"branch": 3, "at": "q = (0, 0, 1/9)", "equivalent_wavevectors": 2, "frequency_cm-1": 35, "speed_km_per_s": 5.6, "lifetime_ps": 23, "percent_of_heat": 4.7}, {"branch": 1, "at": "q = (0, 0, 1/9)", "equivalent_wavevectors": 2, "frequency_cm-1": 18, "speed_km_per_s": 2.9, "lifetime_ps": 69, "percent_of_heat": 3.7}, {"branch": 3, "at": "q = (1/7, 0, 1/9)", "equivalent_wavevectors": 4, "frequency_cm-1": 57, "speed_km_per_s": 5.5, "lifetime_ps": 7.2, "percent_of_heat": 3.0}, {"branch": 3, "at": "q = (1/7, 1/5, 0)", "equivalent_wavevectors": 4, "frequency_cm-1": 63, "speed_km_per_s": 5.3, "lifetime_ps": 7.2, "percent_of_heat": 3.0}, {"branch": 3, "at": "q = (0, 1/5, 1/9)", "equivalent_wavevectors": 4, "frequency_cm-1": 55, "speed_km_per_s": 5.2, "lifetime_ps": 7.6, "percent_of_heat": 2.9}, {"branch": 1, "at": "q = (0, 1/5, 0)", "equivalent_wavevectors": 2, "frequency_cm-1": 22, "speed_km_per_s": 2.9, "lifetime_ps": 37, "percent_of_heat": 2.8}], "heat_capacity_weighted_anharmonic_linewidth_percent_of_frequency": 4.9, "cubic_forces_at_classical_thermal_displacements_percent_of_harmonic": 16, "four_phonon_percent_of_heat_carrying_phonons_scattering": 17, "tunnelling_percent_of_conductivity": 21}, "structure": {"cell": {"a": 6.172, "b": 8.599, "c": 6.008}, "sites": [["Sr", "4c", 0.0479, 0.25, 0.4864], ["Ce", "4a", 0, 0, 0], ["O", "4c", 0.4542, 0.25, 0.6083], ["O", "8d", 0.2015, 0.5585, 0.7009]], "relaxed_in": "r²SCAN", "starting_structure": "a calculated one from the Materials Project"}, "ground_state": {"method": "r²SCAN", "program": "dft", "energy_above_hull_meV_per_atom": 21, "magnetic_order": "none"}, "notes_on_the_results": {"notes": ["The conductivity would be 19% higher without four-phonon scattering, and unchanged in the relaxation-time approximation.", "Our own correction for the longest sound waves, which phono3py's mesh samples poorly, gives 16% of the conductivity.", "The grains' walls are taken to scatter every phonon. The conductivity in grains includes 0.48 W/(m K) of tunnelling, which was calculated again with the walls' scattering added to the modes' widths. The values by axis within one grain include tunnelling.", "Tunnelling isn't calculated again for the mean values without four-phonon scattering and with one isotope of each element, but is held at 0.48 W/(m K).", "By the fitted force constants, the lowest optical mode at Γ is 72 cm⁻¹, with 47% of its kinetic energy on O (46% on O2), 37% on Ce and 16% on Sr; and the lowest mode of the waves that double the cell, at q = (1/2, 0, 1/2), is 49 cm⁻¹, moving the atoms mostly along b, with 52% of its kinetic energy on Sr, 25% on O (23% on O2) and 23% on Ce. A mode can be low because its atoms are heavy, so these shares needn't show which atom is held most loosely.", "At 300 K its phonons are strongly damped. Heat then also shifts their frequencies, which is left out, and can change the value by a third or more.", "A separate calculation of its harmonic spectrum, by frozen waves, found no imaginary mode at its own wavevectors.", "The remaining notes are on the crystal's structure and ground state.", "Learned potentials relaxed some other structures of this formula and put them higher, and DFT didn't calculate them, so one may still be lower."]}, "run_times": {"this_property": ["Drawing of randomly displaced supercells: 2 s on 4 vCPUs (Intel Xeon).", "r²SCAN single point, 65 runs: from 15 s (60 atoms, 4 k-points) to 4.9 min (100 atoms, 4 k-points) on 4 vCPUs, summing to 60 min.", "r²SCAN single point, 2 runs (100 atoms, 6 k-points): 4 s each on one H100 GPU.", "r²SCAN single point, 7 runs: from 13 s (100 atoms, 2 k-points) to 24 s (100 atoms, 4 k-points) on 16 vCPUs (AMD EPYC), summing to 2.0 min.", "r²SCAN DFPT permittivity and Born charges with their ground state (20 atoms, 72 k-points, 288-point k-mesh for the field's response in a reduced basis): 3.4 min on 16 vCPUs (AMD EPYC).", "phono3py and FourPhonon, phonon Boltzmann transport with three-phonon scattering and randomly sampled four-phonon processes, after a fit of force constants to given forces (20 atoms, 315 three-phonon q-points): 5.1 min on 16 vCPUs (AMD EPYC).", "Together these used 6.8 vCPU-hours and 8 s of an H100."]}}